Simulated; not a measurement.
{"formula": "ScZnSb2", "space_group": "Cm", "property": "Bader charges", "method": {"name": "r²SCAN, with Bader's analysis of the density", "program": "our DFT code", "known_error": "In our tests on over 100 crystals, our DFT code's and VASP's mean charges of an element differed by 0.01 e in the median, and by about 0.3 e at most, in perchlorates, where our DFT code's match a calculation with all the electrons."}, "notes": ["Sites are numbered by element in the order of the structure's list, and are given only where an element's atoms differ by 0.05 e or more.", "A Bader charge is not an oxidation state: in a salt it's usually smaller, and in an alloy it also counts how the atoms share the space.", "Our own script averages the atoms' charges, and gives any maximum of the density on a bond between two like atoms of a non-metal or metalloid to those atoms.", "Electrons between the atoms, as in an electride, count as an atom's unless the density has a maximum there.", "The values leave out spin–orbit coupling."], "values": {"mean_charges_e": {"Sc": 1.5, "Zn": 0.09, "Sb": -0.8}, "charges_of_unlike_sites_e": {"Sb1": -0.92, "Sb2": -0.67}, "mean_basin_volumes_Å3": {"Sc": 12.0, "Zn": 16.8, "Sb": 30.7}}, "structure": {"cell": {"a": 10.881, "b": 3.919, "c": 4.291, "beta": 99.31}, "sites": [["Sc", "2a", 0, 0, 0], ["Zn", "2a", 0.202, 0, 0.5801], ["Sb", "2a", 0.4457, 0, 0.4761], ["Sb", "2a", 0.7196, 0, 0.0548]], "relaxed_in": "r²SCAN", "starting_structure": "a calculated one from the Alexandria database"}, "ground_state": {"method": "r²SCAN", "program": "our DFT code", "energy_above_hull_meV_per_atom": 160, "magnetic_order": "none"}, "run_times": {"this_property": ["Our DFT code, r²SCAN single point with Bader charges (4 atoms, 2,304 k-points): 21 s on 16 vCPUs (AMD EPYC)."]}}